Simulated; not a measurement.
{"formula": "C24H26Cd2N4O10", "space_group": "P-1", "property": "surface energy and band edges", "of": {"face": "(-1 1 1)", "termination": "H, with 2 H at 0.33 Å beneath it as cut"}, "method": {"name": "r²SCAN+rVV10 on a slab, with HSE06 for the band edges that are marked so", "program": "dft", "known_error": "In our tests on ten faces, ionisation energies were on average 0.4 eV off in HSE06 and 0.8 in r²SCAN, and up to 1.1 and 1.7 too low (MgO), and seven faces' affinities 0.3 and 0.4 eV off on average, and up to 0.9 and 1.2; the surface energy is untested."}, "notes": ["The band edges are the crystal's own, and leave out the face's states in the gap.", "Layers, chains or molecules can stay where the learned potential left them, with forces under the limit, so the outer atoms' moves are unsure.", "The cut isn't flat, but goes round some atoms.", "The slab is bare and stoichiometric. A learned potential (PET-OMat) chose its cut and starting positions, from which r²SCAN+rVV10 relaxed it, with its middle held. A reconstruction may have been missed.", "The remaining notes are on the crystal's structure and ground state.", "The gap in r²SCAN+rVV10 is typically 20 to 30% too narrow, by our tests."], "caution": "Some of these results are doubtful; see the notes after them.", "structure": {"cell": {"a": 7.979, "b": 9.262, "c": 9.479, "alpha": 62.88, "beta": 92.73, "gamma": 85.02}, "sites": [["N", "2i", 0.0522, 0.285, 0.2156], ["N", "2i", 0.1795, 0.6862, 0.6749], ["H", "2i", 0.0466, 0.6043, 0.1006], ["H", "2i", 0.0161, 0.2471, 0.6651], ["H", "2i", 0.0755, 0.5474, 0.3061], ["H", "2i", 0.1276, 0.3699, 0.7981], ["H", "2i", 0.1611, 0.9771, 0.221], ["H", "2i", 0.1612, 0.3162, 0.1595], ["H", "2i", 0.1883, 0.881, 0.0152], ["H", "2i", 0.3734, 0.9571, 0.5438], ["H", "2i", 0.3451, 0.1137, 0.8924], ["H", "2i", 0.3761, 0.0361, 0.1007], ["H", "2i", 0.3944, 0.3936, 0.9809], ["H", "2i", 0.3923, 0.4544, 0.1104], ["H", "2i", 0.3563, 0.8291, 0.9248], ["Cd", "2i", 0.3761, 0.5852, 0.5731], ["C", "2i", 0.0128, 0.4478, 0.7883], ["C", "2i", 0.0126, 0.8612, 0.7303], ["C", "2i", 0.0437, 0.9943, 0.2669], ["C", "2i", 0.0503, 0.6144, 0.7492], ["C", "2i", 0.0552, 0.1312, 0.6681], ["C", "2i", 0.1603, 0.8426, 0.6617], ["C", "2i", 0.2051, 0.1144, 0.6016], ["C", "2i", 0.2587, 0.9698, 0.596], ["C", "2i", 0.3085, 0.2538, 0.5394], ["C", "2i", 0.3257, 0.8572, 0.0213], ["C", "2i", 0.387, 0.7126, 0.1804], ["C", "2i", 0.4046, 0.0095, 1.0024], ["O", "2i", 0.2667, 0.3716, 0.5691], ["O", "2i", 0.327, 0.404, 0.0599], ["O", "2i", 0.3368, 0.716, 0.302], ["O", "2i", 0.4309, 0.2451, 0.4628], ["O", "2i", 0.4888, 0.5967, 0.1829]], "relaxed_in": "r²SCAN+rVV10", "starting_structure": "a measured one from the Crystallography Open Database", "slab": {"atoms": 264, "thickness_A": 22.2, "surface_cell": {"a": 9.78, "b": 12.74, "gamma": 63.4}}}, "values": {"surface_energy_J_per_m2": 0.27, "ionisation_energy_eV": 6.39, "electron_affinity_eV": 2.59, "ionisation_energy_hse06_eV": 6.77, "electron_affinity_hse06_eV": 2.2, "gap_at_face_eV": 3.49, "filled_surface_states_above_valence_top_eV": 0.31, "tensile_surface_stress_averaged_over_directions_N_per_m": 0.3, "outer_atoms_move_out_from_slab_middle_A": {"H": -0.76}}, "ground_state": {"method": "r²SCAN+rVV10", "program": "dft", "energy_above_hull_meV_per_atom": 116, "magnetic_order": "none"}, "notes_on_the_results": {"notes": ["Relaxing moves H atoms by up to 1.0 Å, so the values are of a face that has rearranged, and may no longer end as it was cut.", "The cut breaks 1.8 N–Cd (2.23 Å) bonds per nm², besides 1.8 H···O (1.82 Å) hydrogen bonds, for the two new faces together."]}, "run_times": {"this_property": ["The learned potential PET-OMat, first guess at the structure, which DFT may not use (66 atoms): 43 s on 4 vCPUs (Intel Xeon).", "The learned potential PET-OMat, screening and relaxations of candidate slabs, 8 runs: from 10 s (at most 128 atoms) to 24 min (at most 200 atoms, 12 faces) on 16 vCPUs, summing to 61 min.", "r²SCAN+rVV10 relaxation in a fixed cell, 6 runs (cell with vacuum): from 81 s (132 atoms, 6 k-points, 16 steps) to 3.7 min (198 atoms, 4 k-points, 14 steps) on 16 vCPUs, summing to 15 min.", "r²SCAN+rVV10 single point, 17 runs: from 10 s (66 atoms, 36 k-points) to 10 min (198 atoms, 42 k-points, cell with vacuum) on 16 vCPUs, summing to 30 min.", "r²SCAN+rVV10 single point with band energies, 5 runs: from 10 s (66 atoms, 8 k-points, bands at 1 k-point) to 4.0 min (264 atoms, 6 k-points, bands at 14 k-points, cell with vacuum) on 16 vCPUs, summing to 9.6 min.", "HSE06 single point with band energies (66 atoms, 8 k-points, bands at 4 k-points): 24 s on 16 vCPUs (AMD EPYC).", "HSE06 single point, 2 runs (cell with vacuum): 89 s (198 atoms, 2 k-points) and 1.9 min (132 atoms, 4 k-points) on 16 vCPUs.", "Together these used 32 vCPU-hours.", "These runs were for 5 cuts of its faces together."]}}